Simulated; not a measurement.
{"formula": "Co3Ir2", "space_group": "C2/m", "property": "Raman spectrum", "method": {"name": "harmonic modes at Γ, from force constants by displacements in r²SCAN", "program": "The DFT code, with our own scripts for the modes and their symmetries", "known_error": "In our tests on 8 metals, half of 23 measured Raman lines were met within 2.1%, but three were 13 to 15% off."}, "notes": ["The lines' areas aren't calculated.", "Scattering by magnons is left out.", "The k-points can move a metal's low modes far: in our tests a denser mesh raised one by half in one metal, and made a large imaginary one real in another.", "The values leave out spin–orbit coupling.", "The remaining notes are on the crystal's structure and ground state.", "r²SCAN puts the magnetic metals Cr, Fe and Co too low in energy beside many of their compounds, so one that has been made can seem unstable, most of all where that element is among its competing phases.", "r²SCAN can give a metal moments that are too large, or that the real one lacks, and can choose the wrong order."], "caution": "Some of these results are doubtful; see the notes after them.", "values": {"lines_allowed_by_symmetry": 6, "strongest_line_cm-1": null, "strongest_line_percent_of_area": null, "strongest_line_efficiency_1e-9_per_cm_per_sr": null, "total_efficiency_1e-9_per_cm_per_sr": null, "lines": [{"frequency_cm-1": 109, "symmetry": "Ag", "kinetic_energy_and_motion": "Ir 92%"}, {"frequency_cm-1": 137, "symmetry": "Bg", "kinetic_energy_and_motion": "Ir 100%"}, {"frequency_cm-1": 172, "symmetry": "Ag", "kinetic_energy_and_motion": "Ir 81%, Co 19%"}, {"frequency_cm-1": 192, "symmetry": "Ag", "kinetic_energy_and_motion": "Co 89%"}, {"frequency_cm-1": 201, "symmetry": "Bg", "kinetic_energy_and_motion": "Co 100%"}, {"frequency_cm-1": 202, "symmetry": "Ag", "kinetic_energy_and_motion": "Co 83%, Ir 17%"}], "optical_modes_by_where_symmetry_allows_them": {"Raman": "4Ag + 2Bg", "infrared": "2Au + 4Bu"}}, "structure": {"cell": {"a": 8.218, "b": 3.664, "c": 5.811, "beta": 134.43}, "sites": [["Co", "2a", 0, 0, 0], ["Co", "4i", 0.2032, 0, 0.5991], ["Ir", "4i", 0.4037, 0, 0.2041]], "relaxed_in": "r²SCAN", "starting_structure": "a calculated one from the Alexandria database"}, "ground_state": {"method": "r²SCAN", "program": "dft", "energy_above_hull_meV_per_atom": 68, "magnetic_order": "ferromagnetic"}, "notes_on_the_results": {"notes": ["In r²SCAN the crystal has no gap, so any laser would be in resonance.", "A separate calculation of its harmonic spectrum, by frozen waves, found no imaginary mode at its own wavevectors."]}, "run_times": {"this_property": ["r²SCAN finite-difference Γ-point phonons with their ground state (5 atoms, 1,372 k-points, spin-polarised): 13 min on 16 vCPUs (Intel Xeon)."]}}